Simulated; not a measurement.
{"title": "A matched pair for the selective deposition of Mo: MoCl₅, with HBpin as the inhibitor, on W(110) and on Si₃N₄", "precursor": "MoCl₅ [molybdenum pentachloride]", "inhibitor": "HBpin [pinacolborane]", "series": ["Selective deposition: MoCl₅ [molybdenum pentachloride], after each inhibitor, on two surfaces. The first is bare W(110), and the second is amorphous Si₃N₄ with 4.3 NH₂ and 4.3 NH per nm²"], "method": "Plane-wave PAW DFT, on periodic slabs. Learned potentials quenched any glass and proposed the poses and paths, and r²SCAN+rVV10 refined the lowest, so it gives the structures, bond lengths and charges. The other functionals' energies are single points on those structures, with hybrids only where the slab has a gap. A lower pose or path may exist, and only a few sorts of first reaction were searched. On a layer those were up to three sorts at what is left of the surface, and one attack on the inhibitor.", "known_errors": "Such calculations failed our test of whether they predict a measured selectivity. A kinetic rule, which we fixed beforehand, turned their energies into a call of growth on one surface, on the other, or with no selectivity. It was right for 22 of 50 published cases (44%), where always saying “no selectivity” is right for 25. Of the 25 selective cases it got 6 and had 3 backwards, and it called 9 of the other 25 selective. Where all the functionals agreed it was right for 19 of 38. On 24 further cases it got 11, as does that same guess. This tests the slabs, the energies and that rule together, and says nothing of any one energy's accuracy. The simpler comparisons of rates that are given here weren't tested themselves, and neither they nor the methods' agreement should be read as a forecast of whether or where a film grows. Each surface is one small, ideal patch, which is taken to stay as it is. A rate is that of the most reactive site that was found, however scarce, so a face with few such sites can seem as reactive as one with many. Steps, grain boundaries, dirt, later reactions, the precursor's decomposition in the gas and the growth of nuclei are left out, so a ratio of first steps' rates isn't a film's selectivity. This method's transition states missed our check against measurements: r²SCAN+rVV10 put 18 of 19, mostly of small molecules on silicon and metals, lower against the gas than experiments do, and was off by 0.38 eV on average (76% of their mean size, or 3.7 decades in a rate at 250 °C), and rev-vdW-DF2 by 0.30 eV (59%). A second check judged r²SCAN+rVV10's mean errors by pass marks that we fixed beforehand. Its measurements are mostly of small molecules, and its desorptions mostly of weakly bound ones, near 200 K. The 55 free-energy barriers to desorption from metals were 22% off, mostly too high, which passes, but is no better than guessing one value for all (rev-vdW-DF2 was 30% off, mostly too low, and misses). Without Au and Ag r²SCAN+rVV10's error is 32%, which would miss. The 31 on bare oxides and graphite were 18% off, which passes (rev-vdW-DF2 was 29% off, and misses). The 20 prefactors of desorption were 1.5 decades off, mostly too high, which only just passes, but is no better than guessing one value for all. The 16 free-energy barriers to a first reaction on metals were 26% off, mostly too low, which misses (rev-vdW-DF2 was 26% off, mostly too low, and misses). The 14 free-energy barriers to a layer's decomposition on metals were 51% off, mostly too high, which misses, and is no better than guessing one value for all (rev-vdW-DF2 was 50% off, and misses). The worst was four times too high, in a perfect layer that left its fragments no free site, and 3 more layers gave no value. The 10 chances that a precursor reacts at a collision were 4.2 decades off, too high in 8, which misses, and is no better than guessing one value for all (rev-vdW-DF2 was 4.0 decades off, too high in 8, and misses). About half of those references are our estimates from the dose that saturates a face, whereas the calculation is for its best site. The 12 chances that H₂ or CH₄ reacts at a collision with a metal were 1.6 decades off, too high in 12, which passes (rev-vdW-DF2 was 1.0 decades off, too high in 10, and passes). The 43 full layers' densities were 27% off, which misses. On metals the outcome was right for 42 of 43 molecules that react on heating, and 18 of 27 that leave whole, which misses. Another 5 of its slowest cases hadn't ended. No rate was checked for a precursor of Mo, Ru or Hf, on a native oxide, or for any precursor on a layer. The Si₃N₄ slab isn't in its lowest form. The values here count from the slab as it was prepared, unless they say otherwise.", "definitions": "Energies are electronic ones, in eV, with no zero-point term. A binding energy, a top and a reaction energy count from the surface and the molecule apart, and are negative where they lie lower. A reaction's top is its highest saddle, or what stands in for one, and its products may lie higher still. Its barrier is that top above the whole molecule's bound state, as it's given. No barrier was searched between that state and the gas or a path's start, so the desorption barrier is taken as the binding's size. A reaction's values are those of the site where its path was followed, and its product may lie lower at another. A table of the fastest reaction's rates takes each method's own fastest at each temperature. But on a layer each reaction's way in from the gas was followed too, and gives the top where it's the harder step. A star marks what is bound to the surface, and ·H a molecule or ligand that has taken up a hydrogen.", "rates": {"about": "Rates are by transition-state theory, from each named method's energies on r²SCAN+rVV10's structures, with a value for each temperature. The spread is the range of the methods' logarithms. rev-vdW-DF2 and optB88-vdW are close kin, so their agreement shows little. Gases are ideal, with their translation, rigid rotation, symmetry number and spin. Calculated vibrations are r²SCAN+rVV10's harmonic ones, of the whole molecule and of the surface's light atoms that it engages. A small imaginary one counts as real, and any under 50 cm⁻¹ is raised to that. Vibrations from the clean face are r²SCAN+rVV10's harmonic ones for the same sort of state without the inhibitor, so they leave out any entropy that crowding takes. Estimated vibrations come from a rule of ours, which turns a gas's rigid motions into soft vibrations and is fitted to calculated ones, so their prefactors are only typical ones. On 919 calculated states, most of them outside that fit, it misses the free energy's thermal part by 12% on average (about 13-fold in a rate at 280 °C), and by far more with bulky ligands, so it's shifted to match a like calculated state where there is one. Every site is taken to cover 0.2 nm², to match the calculated one, to ignore its neighbours and to trap each molecule that strikes it while it's empty. Desorption follows from that by detailed balance. “At once” marks a constant over kT/h, about 10¹³ s⁻¹, where this theory fails and no spread is given. A reaction's rate is how fast an unreacted site is converted for good, if that were its only reaction. A product can fall back until its by-product leaves, or until a further step uses it up, which is assumed to take a second. Only the time that a site spends unreacted is counted, unless a reaction's note says otherwise, so a rate can exceed that step's. An H atom that splits off an arriving molecule on a metal is assumed not to return. The rate includes the wait for a molecule, so it can't exceed the collisions, and methods that all reach that limit may still differ on the barrier. Tunnelling, other conformers and a weakly bound molecule's free gliding are left out, so the spread isn't the whole error. These are single steps on an ideal face, and not rates of growth.", "celsius": [250, 400, 550], "pressures_Pa": {"inhibitor": 100}}, "surfaces": {"W(110)": {"is": "bare W(110)", "work_function_eV": {"r²SCAN+rVV10": 4.99}}, "Si₃N₄": {"is": "amorphous Si₃N₄ with 4.3 NH₂ and 4.3 NH per nm²", "note": "This is one patch of 1.2 nm² of one glass, whose sites differ from each other and from other patches'. Its top has tetrahedra that share an edge, which may be unusually reactive.", "slab's_band_edges_from_the_vacuum_eV": {"r²SCAN+rVV10": {"highest_filled": -4.53, "lowest_empty": -0.76}, "HSE06-D3(BJ)": {"highest_filled": -5.15, "lowest_empty": -0.75}}}}, "precursor_on_the_clean_surfaces": {"W(110)": {"cell": "1.13 nm², 64 atoms before the gas, 3×3 k-points and 510 eV", "doubts": ["Some of these results are doubtful; see the notes after them."], "whole_molecule": {"held_by": "4 bonds between its Mo and the face's W and 6 bonds between its Cl and the face's W", "shortest_distances_Å": {"its Mo to the face's W": 2.74, "its Cl to the face's W": 2.42}, "its_most_stretched_bond": "Mo–Cl, by 18%", "bader_charge_of_the_bound_molecule_e": -1.73, "binding_energy_eV": {"r²SCAN+rVV10": -6.79, "rev-vdW-DF2": -6.19, "optB88-vdW": -6.05, "spread": "0.74 eV (11%)"}, "vibrations": "calculated", "desorption": {"log10_prefactor_per_second_at_400_C": 18.0, "log10_rate_constant_per_second": {"r²SCAN+rVV10": [-46.1, -31.8, -22.7], "rev-vdW-DF2": [-40.3, -27.3, -19.1], "optB88-vdW": [-39.0, -26.3, -18.2], "spread": [7.1, 5.5, 4.5]}}}, "fastest_reaction_by_r²SCAN+rVV10_at_400_C": {"equation": "MoCl₅ → MoCl₄* + Cl*", "doubts": ["Some of these results are doubtful; see the notes after them."], "sort": "scission of its Mo–Cl bond", "lengths_at_its_top_Å": {"Mo–Cl, parting": 2.69}, "bader_charge_of_the_gas's_atoms_at_its_end_e": -1.92, "vibrations": "calculated", "log10_prefactor_per_second_at_400_C": 12.5, "notes_on_the_results": {"doubts": ["By r²SCAN+rVV10 at 400 °C its product mostly falls back, so its rate rests on the assumed further step, and would be higher if that is quicker, as when its parts move apart on the metal or one of them desorbs."]}}, "notes_on_the_results": {"doubts": ["The search for poses also met a reacted state (MoCl₅ → MoCl₃* + Cl* + Cl*) at about -7.4 eV in r²SCAN+rVV10, below the bound molecule and every product on the surface that is given. No path to it is given, so the molecule may be held more firmly than these values and rates suggest."]}}, "Si₃N₄": {"cell": "1.16 nm², 105 atoms before the gas, 1×1 k-points and 510 eV", "doubts": ["Some of these results are doubtful; see the notes after them."], "whole_molecule": {"held_by": "1 bond between its Mo and the face's N and 2 hydrogen bonds between its Cl and the face's H", "shortest_distances_Å": {"its Mo to the face's N": 1.88, "its Cl to the face's H": 2.08}, "its_most_stretched_bond": "Mo–Cl, by 10%", "bader_charge_of_the_bound_molecule_e": -0.68, "binding_energy_eV": {"r²SCAN+rVV10": -2.49, "rev-vdW-DF2": -2.27, "optB88-vdW": -2.47, "HSE06-D3(BJ)": -2.83, "spread": "0.56 eV (22%)"}, "vibrations": "calculated", "desorption": {"log10_prefactor_per_second_at_400_C": 18.3, "log10_rate_constant_per_second": {"r²SCAN+rVV10": [-4.3, 0.8, 3.9], "rev-vdW-DF2": [-2.2, 2.4, 5.2], "optB88-vdW": [-4.1, 0.9, 4.1], "HSE06-D3(BJ)": [-7.5, -1.8]}}}, "fastest_reaction_by_r²SCAN+rVV10_at_400_C": {"equation": "N–H* + MoCl₅ → N–MoCl₄* + HCl", "sort": "exchange of its Cl with the face's N–H", "lengths_at_its_top_Å": {"N–H, parting": 3.25, "Mo–Cl, parting": 3.53, "Mo–N, forming": 1.92}, "vibrations": "calculated", "log10_prefactor_per_second_at_400_C": 12.4, "notes_on_the_results": {"doubts": ["At its path's end the HCl has given its proton to another atom, so its desorption energy includes its forming again."]}}, "other_reactions": [{"equation": "MoCl₅ → MoCl₅*, with new covalent bonds", "notes_on_the_results": {"doubts": ["At 400 °C its product mostly falls back."]}}], "notes_on_the_results": {"doubts": ["One of the face's protons moved to, or well towards, another atom under the bound molecule. The binding includes that, and no barrier to it was searched for."]}}}, "inhibitor_on_the_clean_surfaces": {"W(110)": {"cell": "1.13 nm², 64 atoms before the gas, 3×3 k-points and 540 eV", "whole_molecule": {"held_by": "2 bonds between its B and the face's W, 1 bond between its H and the face's W and 2 bonds between its O and the face's W", "shortest_distances_Å": {"its B to the face's W": 2.29, "its H to the face's W": 1.81, "its O to the face's W": 2.24}, "its_most_stretched_bond": "B–H, by 18%", "bader_charge_of_the_bound_molecule_e": -0.73, "binding_energy_eV": {"r²SCAN+rVV10": -2.27, "rev-vdW-DF2": -1.85, "optB88-vdW": -1.8, "spread": "0.47 eV (21%)"}, "vibrations": "calculated", "desorption": {"log10_prefactor_per_second_at_400_C": 17.4, "log10_rate_constant_per_second": {"r²SCAN+rVV10": [-4.1, 0.7, 3.7], "rev-vdW-DF2": [0.0, 3.9, 6.3], "optB88-vdW": [0.4, 4.2, 6.6], "spread": [4.5, 3.5, 2.9]}}}, "fastest_reaction_by_r²SCAN+rVV10_at_400_C": {"equation": "HBpin → B(pin)* + H*", "doubts": ["Some of these results are doubtful; see the notes after them."], "sort": "scission of its B–H bond", "lengths_at_its_top_Å": {"B–H, parting": 1.74}, "bader_charge_of_the_gas's_atoms_at_its_end_e": -1.03, "reaction_energy_eV": {"r²SCAN+rVV10": -2.46, "rev-vdW-DF2": -2.02, "optB88-vdW": -1.98, "spread": "0.48 eV (20%)"}, "vibrations": "calculated", "log10_prefactor_per_second_at_400_C": 13.5, "notes_on_the_results": {"doubts": ["By r²SCAN+rVV10 at 400 °C its H could return within a second, so its rate holds only if that H is carried off."]}}, "other_reactions": [{"equation": "HBpin → C₆H₁₂BO₂* + H*, by C–H scission", "r²SCAN+rVV10": {"reaction_energy_eV": -2.73}}]}, "Si₃N₄": {"cell": "1.16 nm², 105 atoms before the gas, 1×1 k-points and 540 eV", "whole_molecule": {"held_by": "1 bond between its B and the face's N and 1 hydrogen bond between its O and the face's H", "shortest_distances_Å": {"its B to the face's N": 1.66, "its O to the face's H": 2.18}, "its_most_stretched_bond": "B–O, by 7%", "bader_charge_of_the_bound_molecule_e": -0.07, "binding_energy_eV": {"r²SCAN+rVV10": -0.94, "rev-vdW-DF2": -0.85, "optB88-vdW": -1.0, "HSE06-D3(BJ)": -1.01, "ωB97M-V": -0.99, "spread": "0.16 eV (17%)"}, "vibrations": "calculated", "desorption": {"log10_prefactor_per_second_at_400_C": 18.1, "log10_rate_constant_per_second": {"r²SCAN+rVV10": [10.3, 12.1, 13.2], "rev-vdW-DF2": [11.2, 12.8, "at once"], "optB88-vdW": [9.8, 11.6, 12.8], "HSE06-D3(BJ)": [9.6, 11.5, 12.7], "ωB97M-V": [9.9, 11.7, 12.9], "spread": [null]}}}, "fastest_reaction_by_r²SCAN+rVV10_at_400_C": {"equation": "N–H* + HBpin → N–B(pin)* + H₂", "sort": "exchange of its H with the face's N–H", "lengths_at_its_top_Å": {"N–H, parting": 1.33, "B–H, parting": 1.41, "H–H, forming": 0.96}, "reaction_energy_with_the_by_product_in_the_gas_eV": {"r²SCAN+rVV10": -1.13, "rev-vdW-DF2": -1.05, "optB88-vdW": -1.24, "HSE06-D3(BJ)": -1.15, "ωB97M-V": -1.16, "spread": "0.19 eV (17%)"}, "the_same_with_the_product_settled_to_a_lower_form_which_the_rates_do_not_use_eV": {"r²SCAN+rVV10": -1.23, "rev-vdW-DF2": -1.16, "optB88-vdW": -1.33, "HSE06-D3(BJ)": -1.24, "ωB97M-V": -1.26, "spread": "0.17 eV (14%)"}, "desorption_barrier_of_the_by_product_eV": {"r²SCAN+rVV10": 0.06, "rev-vdW-DF2": 0.07, "optB88-vdW": 0.09, "HSE06-D3(BJ)": 0.08, "ωB97M-V": 0.07, "spread": "0.03 eV"}, "vibrations": "calculated", "log10_prefactor_per_second_at_400_C": 12.4}}}, "inhibitor_layers": {"W(110)": {"form": "a layer of BC₆H₁₂O₂ from HBpin, held by B–W and O–W bonds (HBpin → BC₆H₁₂O₂* + ½ H₂)", "doubts": ["Some of these results are doubtful; see the notes after them."], "molecules_in_the_cell": 4, "molecules_per_nm2": 2.7, "height_Å": 6.0, "bonds_to_the_face": {"B–W": {"mean_Å": 2.39}, "O–W": {"for_each_molecule": 1.2, "mean_Å": 2.28}}, "share_of_the_face_hidden_from_above": 0.93, "widest_opening_with_one_missing_Å": 4.6, "energy_of_adding_the_first_eV": {"r²SCAN+rVV10": -1.47, "rev-vdW-DF2": -1.23, "optB88-vdW": -1.24, "spread": "0.24 eV (16%)"}, "notes_on_the_results": {"doubts": ["The program warned of the cell with 5 molecules (density in vacuum)."]}}, "Si₃N₄": {"form": "a layer of BC₆H₁₂O₂ from HBpin, held by B–N bonds, in place of some of the face's H (HBpin + H* → BC₆H₁₂O₂* + H₂)", "molecules_in_the_cell": 2, "molecules_per_nm2": 1.7, "height_Å": 5.5, "bonds_to_the_face": {"B–N": {"for_each_molecule": 1.0, "mean_Å": 1.41}}, "hydrogen_bonds": {"the face's N–H to its O": {"for_each_molecule": 0.5, "mean_Å": 2.26}}, "share_of_the_face_hidden_from_above": 0.62, "widest_opening_from_above_Å": 3.8, "widest_opening_with_one_missing_Å": 7.8, "face's_protons_left_in_the_cell": {"N–H": 13}, "energy_of_adding_the_first_eV": {"r²SCAN+rVV10": -1.25, "rev-vdW-DF2": -1.21, "optB88-vdW": -1.36, "HSE06-D3(BJ)": -1.27, "ωB97M-V": -1.27, "spread": "0.15 eV (12%)"}}}, "precursor_on_a_full_layer": {"W(110)": {"cell": "1.48 nm², with 168 atoms in the slab and its layer, 2×2 k-points and a cutoff of 540 eV", "doubts": ["Some of these results are doubtful; see the notes after them."], "whole_molecule": {"held_by": "the charge that it has traded with the surface, with no bond or hydrogen bond, going by distances", "shortest_distances_Å": {"its Cl to an inhibitor's H": 2.38}, "height_of_its_Mo_above_the_undisturbed_layer's_highest_heavy_atom_Å": 2.0, "bader_charge_of_the_bound_molecule_e": -0.87, "binding_energy_eV": {"r²SCAN+rVV10": -2.22, "rev-vdW-DF2": -1.81, "optB88-vdW": -2.07, "spread": "0.41 eV (18%)"}, "vibrations": "estimated", "desorption": {"log10_prefactor_per_second_at_400_C": 16.8, "log10_rate_constant_per_second": {"r²SCAN+rVV10": [4.1], "rev-vdW-DF2": [0.8, 4.4, 6.6], "optB88-vdW": [-1.7, 2.5, 5.1]}}}, "note_on_the_rates": "They take the molecule to wait as the bound ion, whose coverage isn't known. An empty site's rate, which is an upper limit, has a log10 of 4.1 at 400 °C in r²SCAN+rVV10.", "other_reactions": [{"doubts": ["Some of these results are doubtful; see the notes after them."], "r²SCAN+rVV10": {"reaction_energy_eV": -4.78}, "notes_on_the_results": {"doubts": ["Its top is a constrained structure, and no saddle.", "Its top is a structure with the whole precursor held where its way in between the inhibitors was hardest in the learned potential. That top, and so the barrier, are those of getting in between the inhibitors, and not of the change in bonds.", "Other bonds changed too, or an inhibitor was pushed up, and the energies include that."]}}], "notes_on_the_results": {"doubts": ["The whole precursor binds more strongly once it has entered between the inhibitors, which is listed as a reaction.", "The bound precursor is partly or wholly an ion, with no bond to the face or the layer. Such ions repel, so this binding holds only for about one to a cell, and doesn't show that they would fill the sites. No hybrid checked that transfer of charge, which semilocal functionals tend to overstate."]}}, "Si₃N₄": {"cell": "1.16 nm², with 145 atoms in the slab and its layer, 1×1 k-points and a cutoff of 540 eV", "not_searched": ["The clean face's reaction MoCl₅ → MoCl₅*, with new covalent bonds wasn't searched here."], "whole_molecule": {"held_by": "no bond or hydrogen bond, going by distances", "shortest_distances_Å": {"its Cl to an inhibitor's H": 2.52}, "height_of_its_Mo_above_the_undisturbed_layer's_highest_heavy_atom_Å": -0.5, "bader_charge_of_the_bound_molecule_e": -0.38, "binding_energy_eV": {"r²SCAN+rVV10": -0.92, "rev-vdW-DF2": -0.77, "optB88-vdW": -1.1, "HSE06-D3(BJ)": -0.78, "spread": "0.33 eV (36%)"}, "vibrations": "estimated", "desorption": {"log10_prefactor_per_second_at_400_C": 16.5, "log10_rate_constant_per_second": {"r²SCAN+rVV10": [9.0, 10.7, 11.8], "rev-vdW-DF2": [10.5, 11.9, 12.7], "optB88-vdW": [7.3, 9.4, 10.7], "HSE06-D3(BJ)": [10.4, 11.8, 12.6], "spread": [2.5, 2.0]}}}, "fastest_reaction_by_r²SCAN+rVV10_at_400_C": {"equation": "N–H* + MoCl₅ → N–MoCl₄* + HCl", "doubts": ["Some of these results are doubtful; see the notes after them."], "sort": "exchange of its Cl with the face's N–H", "lengths_at_its_top_Å": {"N–H, parting": 1.46, "Mo–Cl, parting": 3.76, "Mo–N, forming": 2.1}, "desorption_barrier_of_the_by_product_eV": {"r²SCAN+rVV10": 0.66, "rev-vdW-DF2": 0.52, "optB88-vdW": 0.59, "HSE06-D3(BJ)": 0.63, "spread": "0.14 eV (21%)"}, "vibrations": "calculated and from the clean face and estimated", "log10_prefactor_per_second_at_400_C": 11.6, "notes_on_the_results": {"doubts": ["Other bonds changed too, or an inhibitor was pushed up, and the energies include that."]}}, "other_reactions": [{"equation": "N–[C₆H₁₂BO₂]* + MoCl₅ → N–MoCl₄* + [C₆H₁₂BO₂]Cl, where the inhibitor's group is in square brackets"}]}}, "precursor_on_a_layer_with_one_molecule_missing": {"W(110)": {"cell": "1.48 nm², with 147 atoms in the slab and its layer, 2×2 k-points and a cutoff of 540 eV", "not_searched": ["No further reaction was searched, since in the learned potential the precursor reacts freely with the face itself."], "whole_molecule": {"held_by": "bonding of its Mo to the face's W and bonding of its Cl to the face's W", "shortest_distances_Å": {"its Cl to the face's W": 2.43, "its Mo to the face's W": 2.53}, "bader_charge_of_the_bound_molecule_e": -2.05, "binding_energy_eV": {"r²SCAN+rVV10": -6.66, "rev-vdW-DF2": -6.11, "optB88-vdW": -6.12, "spread": "0.55 eV (8%)"}, "vibrations": "estimated", "desorption": {"log10_prefactor_per_second_at_400_C": 18.7, "log10_rate_constant_per_second": {"r²SCAN+rVV10": [-44.7, -30.6, -21.6], "rev-vdW-DF2": [-39.4, -26.5, -18.2], "optB88-vdW": [-39.5, -26.5, -18.3], "spread": [5.3, 4.1, 3.4]}}}, "fastest_reaction_by_r²SCAN+rVV10_at_400_C": {"doubts": ["Some of these results are doubtful; see the notes after them."], "sort": "scission of its Mo–Cl bond", "lengths_at_its_top_Å": {"Mo–Cl, parting": 2.47}, "reaction_energy_eV": {"r²SCAN+rVV10": -7.69, "rev-vdW-DF2": -7.09, "optB88-vdW": -7.06, "spread": "0.63 eV (8%)"}, "vibrations": "from the clean face and estimated", "log10_prefactor_per_second_at_400_C": 13.2, "notes_on_the_results": {"doubts": ["A constrained structure stands in for its transition state, so its rate is rough.", "Its top is a structure with its reacting bonds held near the proposed lengths, since DFT's own scan from there met no smooth crest (a tenth of such scans rose by over 0.2 eV and then fell).", "Other bonds changed too, or an inhibitor was pushed up, and the energies include that."]}}}, "Si₃N₄": {"cell": "1.16 nm², with 125 atoms in the slab and its layer, 1×1 k-points and a cutoff of 540 eV", "not_searched": ["The clean face's reaction MoCl₅ → MoCl₅*, with new covalent bonds wasn't searched here."], "whole_molecule": {"held_by": "bonding of its Mo to the face's N and hydrogen bonding of its Cl to the face's H", "shortest_distances_Å": {"its Cl to the face's H": 2.38, "its Mo to the face's N": 2.34}, "height_of_its_Mo_above_the_undisturbed_layer's_highest_heavy_atom_Å": -2.1, "bader_charge_of_the_bound_molecule_e": -0.43, "binding_energy_eV": {"r²SCAN+rVV10": -1.63, "rev-vdW-DF2": -1.46, "optB88-vdW": -1.76, "HSE06-D3(BJ)": -1.67, "spread": "0.30 eV (18%)"}, "vibrations": "estimated", "desorption": {"log10_prefactor_per_second_at_400_C": 19.7, "log10_rate_constant_per_second": {"r²SCAN+rVV10": [4.6, 8.0, 10.1], "rev-vdW-DF2": [6.3, 9.3, 11.2], "optB88-vdW": [3.4, 7.1, 9.4], "HSE06-D3(BJ)": [4.3, 7.7, 9.9], "spread": [2.9, 2.2, 1.8]}}}, "fastest_reaction_by_r²SCAN+rVV10_at_400_C": {"equation": "N–H* + MoCl₅ → N–MoCl₄* + HCl", "sort": "exchange of its Cl with the face's N–H", "lengths_at_its_top_Å": {"N–H, parting": 1.04, "Mo–Cl, parting": 3.18, "Mo–N, forming": 2.22}, "reaction_energy_with_the_by_product_in_the_gas_eV": {"r²SCAN+rVV10": -0.83, "rev-vdW-DF2": -0.69, "optB88-vdW": -0.89, "HSE06-D3(BJ)": -1.15, "spread": "0.46 eV (55%)"}, "desorption_barrier_of_the_by_product_eV": {"r²SCAN+rVV10": 0.4, "rev-vdW-DF2": 0.34, "optB88-vdW": 0.39}, "vibrations": "calculated and from the clean face and estimated", "log10_prefactor_per_second_at_400_C": 13.2}, "other_reactions": [{"equation": "N–[C₆H₁₂BO₂]* + MoCl₅ → N–MoCl₄* + [C₆H₁₂BO₂]Cl, where the inhibitor's group is in square brackets", "r²SCAN+rVV10": {"reaction_energy_with_the_by_product_in_the_gas_eV": -0.72}}]}}, "comparison": {"about": "These are calculated steps on ideal slabs, and no forecast of whether or where a film grows, even where the methods agree. A rule that we built on such steps called 22 of 50 published cases of selective deposition rightly (44%), where always saying “no selectivity” gets 25. What follows comes from the same states as the rates above. The precursor's uptake is how often an empty site gains it for at least a second. Where the bound molecule stays that long, every collision is assumed to count, less any that a calculated saddle before that state turns back. Otherwise it's the collisions times the chance of its likeliest reaction that leaves its central atom there. It has a range where a product can fall back or carry that atom off, or where the whole molecule, if it ignored its neighbours, would fill most sites but leaves within a second, as the further step that uses that state up takes a second or no time. Where r²SCAN+rVV10 has a by-product leave within that second, its calculated exit is the further step, and gives no range. By our own criterion the inhibitor stays where a lone molecule takes the layer's form within 100 s at 100 Pa, and then can't return to the gas within a second. A form that loses an H to a metal, or an acidic one to a bare metallic nitride's N or a metal's adsorbed O (whose hop to the metal is assumed), stays instead unless it's over 0.2 eV uphill in free energy, with that H adsorbed or gone as H₂ at 0.1 Pa, and always where we lack the H's energy. The layer is then taken to be complete, unless heat removes one of its molecules, or takes one over the top of a scission on a metal (other than a β hydrogen's), within a second, which may only thin it, and the precursor then has no rate. Nor has it where a form that wouldn't last crosses such a top, or loses one of two fragments other than H, sooner than it returns to the gas. Otherwise, where no form stays the surface is taken to be clean, though a few molecules may still break there, and where only another form does, whose layer wasn't calculated, the precursor has no rate. A layer is full by our own cut-off on what a further molecule gains, and a missing molecule's site is as it was before the inhibitor came. Further bonds, cross-links and reactions of a molecule's leftover ligands are left out, and only a few sorts of loss were searched. A form that has given off a by-product is assumed not to return, though on a hydroxylated oxide it might, by taking a neighbouring OH's proton.", "the_inhibitor's_fate": {"W(110)": {"note": "These leave out its decomposition, which has no calculated rate.", "r²SCAN+rVV10": ["stays unless it decomposes", "stays unless it decomposes", "stays unless it decomposes"], "rev-vdW-DF2": ["stays unless it decomposes", "stays unless it decomposes", "stays unless it decomposes"], "optB88-vdW": ["stays unless it decomposes", "stays unless it decomposes", "stays unless it decomposes"]}, "Si₃N₄": {"note": "These leave out its decomposition, which has no calculated rate.", "r²SCAN+rVV10": ["stays", "stays", "stays"], "rev-vdW-DF2": ["stays", "stays", "stays"], "optB88-vdW": ["stays", "stays", "stays"], "HSE06-D3(BJ)": ["stays", "stays", "stays"], "ωB97M-V": ["reacts too slowly to stay", "reacts too slowly to stay", "reacts too slowly to stay"]}}, "log10_of_the_precursor's_uptake_on_W(110)_over_that_on_Si₃N₄": {"without the inhibitor": {"r²SCAN+rVV10": [0.0, 0.1, 0.5], "rev-vdW-DF2": [0.0, 0.5, "0.4 to 1.4"], "optB88-vdW": [0.0, 0.0]}}, "at_400_C": {"the inhibitor": "By r²SCAN+rVV10, on W(110) the inhibitor stays unless it decomposes, and on Si₃N₄ it stays. On W(110) no rate is given for the layer's loss by heat or H₂. On Si₃N₄ one more molecule would still lower the free energy, by about 0.8 eV, so a real layer may be denser, and may block better. On Si₃N₄ no rate is given for the layer's loss by heat or H₂. By ωB97M-V, on Si₃N₄ it reacts too slowly to stay.", "without the inhibitor": "By r²SCAN+rVV10, on W(110) the precursor binds by 6.8 eV and stays, and is assumed to be taken up at every collision, which is an upper limit, as any barrier on its way in is left out. On Si₃N₄ the precursor is taken up by reacting (N–H* + MoCl₅ → N–MoCl₄* + HCl), at about 10^4 s⁻¹. On Si₃N₄ that uptake is an empty site's, but most sites hold the whole molecule, and so react at about 10^2 s⁻¹. Its calculated uptake is within tenfold on the two by all 3 methods. It's over 1 s⁻¹ on both by all 3 methods."}}, "run_times": {"about": "Measured hours of all the calculations that this pair draws on, most of which other records share. A card is a GPU.", "programs": ["dft", "dft", "PET-MAD-S 1.6.0", "simple-dftd3 1.7"], "r²SCAN+rVV10": {"core_hours": 1038.23}, "rev-vdW-DF2": {"core_hours": 128.53}, "optB88-vdW": {"core_hours": 105.04}, "HSE06-D3(BJ)": {"core_hours": 60.14, "card_hours": 0.09}, "ωB97M-V": {"core_hours": 37.31, "card_hours": 0.03}, "searches, and other runs": {"core_hours": 289.1, "card_hours": 0.19}}}